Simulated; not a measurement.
{"material": "amorphous Si₇₂Ba₂₈ oxide", "nominal_atomic_percent": {"Ba": 10.29, "O": 63.24, "Si": 26.47}, "how_its_cells_were_made": "The learned potential PET-MAD-S 1.6 cooled 6 melts of about 98 atoms (starting temperature 3900 to 4300 K) at 86 to 95 K/ps, with its pressure corrected to DFT's, to 45% of their starting temperature, and then to 300 K in a few ps. VASP, in r²SCAN+rVV10 without spin, then relaxed each glass's atoms and volume at 0 K. Springs kept the hot anions from pairing. So fast a quench leaves more disorder than a real glass has, and the composition may really crystallise or unmix.", "cells": 6, "density": {"method": "The volume that VASP's r²SCAN+rVV10 gave after the learned potential's quench.", "known_error": "It was 4% from the measured density (root mean square) in 45 oxide glasses and dense films.", "g_per_cm3": 3.47}, "thermal_conductivity": {"method": "Calculated by the harmonic theory of Allen and Feldman, in r²SCAN+rVV10 without spin, by our plane-wave PAW DFT code. That relaxed each cell's atoms again at its volume, to 0.003 eV/Å, and found its force constants by perturbation theory, at 500 eV and Γ. They were interpolated to 4×4×4 wavevectors, with the long-ranged forces of the Born charges. A mode's diffusivity sums its couplings to the others by the heat flux, and we gave that sum's delta function a Gaussian's standard deviation of 1.3 to 1.4 meV, which is four spacings of the lower half of the modes. The modes have Bose–Einstein statistics, and the structure is frozen at every temperature. Anharmonicity, the long free paths of sound waves, any electrons' heat and a film's interfaces are left out.", "known_error": "It usually reads low, and it failed its check on films. For about 55 bulk oxide glasses at room temperature, it gave a median 0.8 of the measured value, and 0.65 to 1.1 for eight in ten. About a quarter of those were measured as diffusivities, which we multiplied by our own heat capacities. For 19 oxide and nitride films the median was 0.8 too, but that range was 0.5 to 1.6, and it predicted the changes between one laboratory's films no better than assuming none. In–Zn and In–Ga–Zn oxides read 0.45 to 0.75, and no oxide of Hf or Zr could be checked. Other temperatures are nearly unchecked, and the cold values can be much lower still, as Si₃N₄'s was at 100 K.", "numerical_tests": "In tests on three to fourteen oxide cells each, other k-points, a higher cutoff or HSE06 moved the value at 300 K by under 2%. Twice the atoms moved Al₂O₃'s by 2%, and SiO₂'s by −1 ± 8%. VASP's force constants, with our own sum, agreed within 3% in two cells.", "cautions": ["Some of these results are doubtful; see the notes after them."], "at_300_k_w_per_m_k": 0.617, "its_standard_error_over_the_cells": 0.01, "by_cell_at_300_k_w_per_m_k": {"1": 0.64, "2": 0.565, "3": 0.65, "4": 0.623, "5": 0.578, "6": 0.643}, "thermal_diffusivity_at_300_k_mm2_per_s": 0.347, "by_temperature_w_per_m_k": {"100 K": 0.335, "150 K": 0.441, "200 K": 0.517, "250 K": 0.573, "300 K": 0.617, "400 K": 0.677, "500 K": 0.716, "600 K": 0.741}, "notes_on_the_results": {"cautions": ["In cell 2, some interpolated modes away from Γ are imaginary, and are left out."]}}, "minimum_thermal_conductivity": {"method": "Cahill and Pohl's formula, for comparison, with the speeds of sound from Voigt's averages of VASP's r²SCAN+rVV10 elastic constants. For those a learned potential proposed how the ions follow a strain.", "known_error": "For about 75 oxides and nitrides, the value at 300 K was a median 1.0 times the measured one, and 0.7 to 1.6 for eight in ten. Such cells' Young's moduli average about a fifth under the measured ones, so the speeds are probably a tenth low.", "longitudinal_and_transverse_speeds_km_per_s": [4.62, 2.57], "at_300_k_w_per_m_k": 0.81, "at_high_temperature_w_per_m_k": 0.89}, "thermodynamics": {"method": "Our harmonic sums over the same r²SCAN+rVV10 modes of our DFT code, at constant volume.", "known_error": "They weren't checked against measurements. They leave out anharmonicity, expansion, the glass transition and the configurational entropy.", "heat_capacity_j_per_g_k": {"100 K": 0.225, "150 K": 0.32, "200 K": 0.397, "250 K": 0.459, "300 K": 0.512, "400 K": 0.59, "500 K": 0.642, "600 K": 0.677}, "vibrational_entropy_at_300_k_j_per_k_and_mole_of_atoms": 18.3, "zero_point_energy_mev_per_atom": 90.7}, "vibrations": {"method": "Our sums over the same harmonic r²SCAN+rVV10 modes and Allen–Feldman diffusivities of our DFT code, with the cells pooled. A participation ratio is 1 where all atoms share a mode's energy equally.", "known_error": "They weren't checked against measurements. In four cells of various glasses, VASP's wavenumbers agreed within about 5 cm⁻¹ (root mean square). So small a cell describes the lowest band poorly, and overstates a localised mode's participation ratio.", "columns": ["per cent of the modes", "their mean diffusivity in mm²/s", "per cent of the conductivity at 300 K", "their mean participation ratio at Γ", "per cent of the infrared intensity at Γ, by the Born charges of every cell"], "by_wavenumber_per_cm": {"0 to 100": [12.0, 0.522, 27.4, 0.17, 1.1], "100 to 200": [14.7, 0.403, 25.2, 0.41, 3.2], "200 to 300": [11.3, 0.326, 14.6, 0.41, 2.2], "300 to 400": [11.6, 0.312, 12.7, 0.42, 4.4], "400 to 500": [12.1, 0.296, 11.0, 0.44, 11.4], "500 to 600": [5.0, 0.159, 2.1, 0.32, 2.5], "600 to 700": [4.4, 0.24, 2.2, 0.33, 3.3], "700 to 800": [6.3, 0.196, 2.1, 0.25, 6.0], "800 to 900": [2.3, 0.078, 0.2, 0.13, 3.9], "900 to 1000": [6.1, 0.096, 0.5, 0.14, 23.9], "1000 to 1100": [9.6, 0.212, 1.5, 0.22, 27.8], "1100 to 1200": [4.4, 0.225, 0.6, 0.13, 9.6], "1200 to 1300": [0.4, 0.111, 0.0, 0.04, 0.8]}}, "dielectric_response": {"method": "Perturbation theory in r²SCAN+rVV10 by our DFT code, on a shifted 2×2×2 mesh, with the ions' part from the harmonic modes at Γ. One soft mode can dominate that part in a cell, so these are medians over every cell.", "known_error": "These weren't themselves checked against measurements. In 356 oxide cells both constants were a median 2% above those of a method in VASP, whose static constant erred by about 25% against measured oxides. That one was 1.6 to 1.8 times too high for five of nine films with much La or Zr, and only 0.4 to 0.6 of the four highest measured constants, those of Nb₂O₅, SrTa₂O₆, LaLuO₃ and a bismuth borate.", "electronic_dielectric_constant": 2.57, "static_dielectric_constant": 8.07, "mean_born_charges_e": {"Ba": 2.61, "O": -1.75, "Si": 3.16}}, "run_times": ["r²SCAN+rVV10 relaxation, perturbation theory with a field and Allen–Feldman sums in our DFT code, 6 runs (98 to 100 atoms): 374 to 488 s each on 16 vCPUs (AMD EPYC)."]}